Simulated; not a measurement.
{"subject": "A step of wet etching: the Ge–O bond of Ge(OH)₃–OGe(OH)₃, attacked in water by OH⁻, with 2 further water molecules", "context": "The cluster is a free molecule that stands for one site of GeO₂, with no lattice to hold it. The etchant is met in TMAH, KOH and ammonia baths. Clusters and etchants are crossed systematically, so this needn't be a workable etch, and one step's rate isn't a film's etch rate.", "cluster_smiles": "[OH][Ge]([OH])([OH])[O:2][Ge:1]([OH])([OH])[OH]", "etchant_smiles": "[OH-:3]", "numbered_atoms": "1 is the centre, 2 leaves it, and 3 or an atom like it attacks. Protons on N, O, S and halogens are free to move, so the names are of the starting forms.", "total_charge": -1, "method": {"search": "A learned potential (OrbMol-v2), with a correction for the solvent that we fitted to DFT, searched at random for the complexes, intermediates and saddles, with protons passing directly or by way of the other molecules. It kept only paths on which the named etchant breaks the named bond, though a water may bind the centre too, and which leave the cluster's other bonds whole. So an attack by another of the molecules, on another bond or on a capping group may be faster. Most of that search ran on a quicker network that we taught to copy the potential, which then refined the lowest. All structures are closed shells, so no path by way of radicals, or of the solid's own electrons and holes, was searched.", "structures_and_vibrations": "B3LYP-D4 in PySCF, in a C-PCM continuum of water with SMD's radii (but at least 2 Å for metals), then converged the lowest candidates, followed each saddle downhill to both its ends by relaxations in short steps, and gave the vibrations, by differences of its forces. Its basis is def2-SVP on H to F, and def2-TZVP on heavier atoms without the main groups' f functions, with diffuse functions on N, chalcogens and halogens. Every structure, vibration and energy here is from DFT or beyond. ", "energies": "Final energies are single points by PySCF, in the def2-TZVPD basis with density fitting, in SMD's continuum of water at 25 °C, with SMD18's radii for Br and I and at least 2 Å for each metal. Elements past Kr have def2's scalar-relativistic core potentials, and there is no other relativity, no spin–orbit coupling and no counterpoise correction. The second continuum is C-PCM, with 1.2 times the van der Waals radii (1.32 Å for H, and at least 2.4 Å for metals) and no surface tensions. The values in a vacuum are on the same structures. There most ions with two or more negative charges don't bind their last electrons, which only the basis holds in. CCSD(T) is a composite estimate of its basis limit in a vacuum, with ωB97M-V's solvation energy added: Hartree–Fock in quadruple zeta, MP2's correlation extrapolated from triple and quadruple zeta (both by PySCF), and Psi4's DLPNO-CCSD(T) less its local MP2 in triple zeta, with its normal cut-offs, but for a tight one on pairs and looser ones on triples. The bases are jun-cc-pV(n+d)Z for H, B to F and Al to Cl, cc-pwCVnZ for the d block, and aug-cc-pwCVnZ less its highest diffuse shell for the heavier p block, with core potentials from Cu on. The d block's outer cores and the heavier p block's d shells are correlated, and other cores are frozen. On 14 small reactions of ours, the local approximation was 0.014 eV (0.6% of their mean size) from canonical CCSD(T) on average, and at most 0.04 eV (3%), and bound every complex a little too weakly.", "charges_and_bond_orders": "Charges, Wiberg's bond orders (both in intrinsic atomic orbitals) and frontier levels are ωB97M-V's in SMD. Atoms are numbered by their lines in that point's own structure, and angles are in degrees.", "free_energies": "A free energy adds to each method's energy the zero-point and thermal terms of a rigid rotor and harmonic oscillator, with Grimme's free-rotor entropy for soft modes, at 1 mol/L. Each state is the lowest arrangement that was found for it, with no symmetry number or entropy of conformers, so values are for one bond. Changes of conformer and of hydrogen bonds, the moves of protons away from an intermediate's centre or within the reactants' and products' complexes, and a metal's uptake of water are all taken to be fast.", "barriers_and_rates": "The barrier is the largest rise in free energy along the path, from the separate reactants, their complex, or any intermediate that is reached before that rise's top. B3LYP-D4, with estimated thermal terms, judges which minima off the path are so reached. But where such a minimum seemed deep enough to raise the barrier, and its way in lay within about 30 kJ/mol of that top, ωB97M-V at 25 °C settles it for all methods. Every method's barrier is along the path that is lowest by ωB97M-V, which needn't be its own lowest. Rates are Eyring's, with no tunnelling or recrossing. The continuum is that of pure water at 25 °C at every temperature, which is a rough stand-in for a hot or concentrated bath, and its own entropy is counted in the energy. Bringing molecules together costs a gas's entropy here, so a barrier from the separate reactants probably grows too fast with temperature, by roughly 15 kJ/mol in 100 K, and these rates give no reliable activation energy."}, "known_errors": "These calculations missed their check against measurements, in every method. On 31 measured rates of molecules in water, ωB97M-V's barriers are 13 kJ/mol (17%) off on average, which is over a hundredfold in rate. It orders 49 of 53 clearly different pairs of molecules' rates rightly, but its differences are about as far off as the measured ones are large. Against 19 etch rates of Si, Ge and their compounds, each taken as one site's barrier, it's 27 kJ/mol (30%) off, and orders only 16 of 21 clear pairs rightly, so it doesn't predict selectivities. Its 22 activation energies are 30 kJ/mol (51%) too low on average. No molecule tested an oxidation, fluoride's attack on Si, or any bond of Si or Ge but Si–O, and nothing tested HfO₂, ZrO₂, a low-k film or any III–V compound but AlN. Water's own path also runs in such a bath, so a barrier above water's doesn't mean that this etchant slows the step. In our own tests, three new searches in place of the one, with an earlier and less thorough way of following them up, moved 102 barriers by 4 kJ/mol (6%) on average, 13 of them by over 10, and by at most 26. Converging and vibrating the structures again in a triple-zeta basis on every atom moved 21 smaller cases' barriers by 1.2 kJ/mol (1.4%) on average, and by at most 4. The forces leave out the grid's response. Adding it, on a finer grid, moved 34 structures' free energies by 0.3 kJ/mol on average (0.4% of a typical barrier), and by at most 3.", "separate_reactants": {"about": "The zero of every level is the cluster alone at 1 mol/L, and the etchant together with its waters at 1 mol/L, each in the continuum.", "cluster": {"centre": "Ge6", "centre's_charge": 1.8, "centre's_neighbours": [{"atoms": "Ge6–O5", "group": "O(Ge), which leaves", "length_ang": 1.78, "bond_order": 0.73, "charge": -0.94, "hydrogen_bonds_accepted": 0}, {"atoms": "Ge6–O7", "group": "OH", "length_ang": 1.769, "bond_order": 0.79, "charge": -0.87, "hydrogen_bonds_accepted": 0, "angle_from_the_leaving_atom": 110}, {"atoms": "Ge6–O8", "group": "OH", "length_ang": 1.774, "bond_order": 0.78, "charge": -0.88, "hydrogen_bonds_accepted": 0, "angle_from_the_leaving_atom": 110}, {"atoms": "Ge6–O9", "group": "OH", "length_ang": 1.768, "bond_order": 0.79, "charge": -0.87, "hydrogen_bonds_accepted": 0, "angle_from_the_leaving_atom": 111}], "highest_filled_eV": -11.494, "lowest_empty_eV": 0.254}, "etchant_with_its_waters": {"molecules": "OH⁻ + 2 H₂O", "highest_filled_eV": -9.597}}, "mechanism": "associative: the centre takes a new group, and the bond breaks afterwards", "lowest_path_found": [{"point": "the reactants' complex", "molecules": "Ge₂H₅O₇⁻ + 3 H₂O", "free_energy_at_25_C_kJ_per_mol": {"ωB97M-V": -34.4, "PBE0-D3(BJ)": -39.5, "r²SCAN-D4": -45.4, "LC-ωPBE-D3(BJ)": -30.3, "ωB97M-V in C-PCM": -48.5}, "energy_without_thermal_terms_by_ωB97M-V_kJ_per_mol": -110.6, "centre": "Ge6", "centre's_charge": 1.71, "centre's_neighbours": [{"atoms": "Ge6–O5", "group": "O(Ge), which leaves", "length_ang": 1.812, "bond_order": 0.67, "charge": -0.96, "hydrogen_bonds_accepted": 0}, {"atoms": "Ge6–O7", "group": "O", "length_ang": 1.722, "bond_order": 0.99, "charge": -1.03, "hydrogen_bonds_accepted": 2, "angle_from_the_leaving_atom": 112}, {"atoms": "Ge6–O8", "group": "OH", "length_ang": 1.784, "bond_order": 0.76, "charge": -0.91, "hydrogen_bonds_accepted": 0, "angle_from_the_leaving_atom": 106}, {"atoms": "Ge6–O9", "group": "OH", "length_ang": 1.794, "bond_order": 0.73, "charge": -0.89, "hydrogen_bonds_accepted": 0, "angle_from_the_leaving_atom": 105}]}, {"point": "saddle 1", "what": "Between the two ends of its descents, Ge6–O10 forms and H19 moves from O10 to O3.", "unstable_mode_per_cm": "610i", "that_mode_mostly_changes": ["O3–H19", "O10–H19"], "free_energy_at_25_C_kJ_per_mol": {"ωB97M-V": -17.6, "PBE0-D3(BJ)": -16.6, "r²SCAN-D4": -31.8, "LC-ωPBE-D3(BJ)": -11.3, "ωB97M-V in C-PCM": -28.1}, "energy_without_thermal_terms_by_ωB97M-V_kJ_per_mol": -93.4, "centre": "Ge6", "centre's_charge": 1.71, "centre's_neighbours": [{"atoms": "Ge6–O5", "group": "O(Ge), which leaves", "length_ang": 1.807, "bond_order": 0.69, "charge": -0.97, "hydrogen_bonds_accepted": 0}, {"atoms": "Ge6–O7", "group": "OH", "length_ang": 1.811, "bond_order": 0.7, "charge": -0.87, "hydrogen_bonds_accepted": 1, "angle_from_the_leaving_atom": 114}, {"atoms": "Ge6–O8", "group": "OH", "length_ang": 1.8, "bond_order": 0.74, "charge": -0.88, "hydrogen_bonds_accepted": 0, "angle_from_the_leaving_atom": 121}, {"atoms": "Ge6–O9", "group": "OH", "length_ang": 1.841, "bond_order": 0.65, "charge": -0.92, "hydrogen_bonds_accepted": 0, "angle_from_the_leaving_atom": 96}, {"atoms": "Ge6–O10", "group": "OH₂", "length_ang": 2.094, "bond_order": 0.37, "charge": -0.77, "hydrogen_bonds_accepted": 0, "angle_from_the_leaving_atom": 86}], "other_changing_bonds": [{"atoms": "O3–H19", "length_ang": 1.28, "bond_order": 0.36}, {"atoms": "O10–H19", "length_ang": 1.155, "bond_order": 0.48}]}, {"point": "intermediate 1", "what": "an adduct", "molecules": "Ge₂H₇O₈⁻ + 2 H₂O", "free_energy_at_25_C_kJ_per_mol": {"ωB97M-V": -44.2, "PBE0-D3(BJ)": -36.7, "r²SCAN-D4": -49.1, "LC-ωPBE-D3(BJ)": -34.4, "ωB97M-V in C-PCM": -62.2}, "energy_without_thermal_terms_by_ωB97M-V_kJ_per_mol": -128.7, "centre": "Ge6", "centre's_charge": 1.71, "centre's_neighbours": [{"atoms": "Ge6–O5", "group": "O(Ge), which leaves", "length_ang": 1.92, "bond_order": 0.52, "charge": -0.95, "hydrogen_bonds_accepted": 1}, {"atoms": "Ge6–O7", "group": "OH", "length_ang": 1.875, "bond_order": 0.61, "charge": -0.94, "hydrogen_bonds_accepted": 0, "angle_from_the_leaving_atom": 177}, {"atoms": "Ge6–O8", "group": "OH", "length_ang": 1.825, "bond_order": 0.67, "charge": -0.85, "hydrogen_bonds_accepted": 1, "angle_from_the_leaving_atom": 89}, {"atoms": "Ge6–O9", "group": "OH", "length_ang": 1.815, "bond_order": 0.71, "charge": -0.89, "hydrogen_bonds_accepted": 0, "angle_from_the_leaving_atom": 88}, {"atoms": "Ge6–O10", "group": "OH", "length_ang": 1.832, "bond_order": 0.66, "charge": -0.86, "hydrogen_bonds_accepted": 1, "angle_from_the_leaving_atom": 89}]}, {"point": "saddle 2", "what": "Between the two ends of its descents, Ge6–O5 breaks.", "unstable_mode_per_cm": "89i", "that_mode_mostly_changes": ["O5–Ge6"], "free_energy_at_25_C_kJ_per_mol": {"ωB97M-V": -11.0, "PBE0-D3(BJ)": -8.3, "r²SCAN-D4": -18.4, "LC-ωPBE-D3(BJ)": -2.4, "ωB97M-V in C-PCM": -28.8}, "energy_without_thermal_terms_by_ωB97M-V_kJ_per_mol": -91.0, "centre": "Ge6", "centre's_charge": 1.73, "centre's_neighbours": [{"atoms": "Ge6–O5", "group": "O(Ge), which leaves", "length_ang": 2.529, "bond_order": 0.17, "charge": -1.01, "hydrogen_bonds_accepted": 1}, {"atoms": "Ge6–O7", "group": "OH", "length_ang": 1.794, "bond_order": 0.73, "charge": -0.86, "hydrogen_bonds_accepted": 1, "angle_from_the_leaving_atom": 83}, {"atoms": "Ge6–O8", "group": "OH", "length_ang": 1.788, "bond_order": 0.75, "charge": -0.89, "hydrogen_bonds_accepted": 0, "angle_from_the_leaving_atom": 73}, {"atoms": "Ge6–O9", "group": "OH", "length_ang": 1.773, "bond_order": 0.79, "charge": -0.89, "hydrogen_bonds_accepted": 0, "angle_from_the_leaving_atom": 88}, {"atoms": "Ge6–O10", "group": "OH", "length_ang": 1.808, "bond_order": 0.71, "charge": -0.91, "hydrogen_bonds_accepted": 0, "angle_from_the_leaving_atom": 173}]}, {"point": "the products' complex", "molecules": "GeH₃O₄⁻ + GeH₄O₄ + 2 H₂O", "free_energy_at_25_C_kJ_per_mol": {"ωB97M-V": -28.3, "PBE0-D3(BJ)": -31.1, "r²SCAN-D4": -39.2, "LC-ωPBE-D3(BJ)": -21.8, "ωB97M-V in C-PCM": -41.4}, "energy_without_thermal_terms_by_ωB97M-V_kJ_per_mol": -110.4, "centre": "Ge6", "centre's_charge": 1.77, "centre's_neighbours": [{"atoms": "Ge6–O5", "group": "O(Ge), which leaves", "length_ang": 3.511, "bond_order": 0, "charge": -1.02, "hydrogen_bonds_accepted": 2}, {"atoms": "Ge6–O7", "group": "OH", "length_ang": 1.788, "bond_order": 0.74, "charge": -0.87, "hydrogen_bonds_accepted": 1}, {"atoms": "Ge6–O8", "group": "OH", "length_ang": 1.773, "bond_order": 0.78, "charge": -0.9, "hydrogen_bonds_accepted": 0}, {"atoms": "Ge6–O9", "group": "OH", "length_ang": 1.777, "bond_order": 0.78, "charge": -0.87, "hydrogen_bonds_accepted": 0}, {"atoms": "Ge6–O10", "group": "OH", "length_ang": 1.766, "bond_order": 0.81, "charge": -0.92, "hydrogen_bonds_accepted": 0}]}], "barrier": {"at_25_C_kJ_per_mol": {"ωB97M-V": 33.2, "PBE0-D3(BJ)": 31.2, "r²SCAN-D4": 30.7, "LC-ωPBE-D3(BJ)": 31.9, "ωB97M-V in C-PCM": 33.3}, "range_over_the_methods_kJ_per_mol": 2.6, "that_range_as_percent_of_ωB97M-V's_barrier": 8, "by_ωB97M-V_it_runs": "from intermediate 1 to saddle 2", "its_parts_by_ωB97M-V_kJ_per_mol": {"energy_in_a_vacuum": 44.2, "the_continuum": -6.4, "zero_point_energy": -4.1, "thermal_enthalpy": -0.6, "minus_T_times_entropy": 0.2}, "the_same_rise_by_the_structures'_B3LYP-D4_kJ_per_mol": 23.5}, "rates": [{"celsius": 25, "barrier_by_ωB97M-V_kJ_per_mol": 33.2, "log10_of_the_rate_per_second_with_1_mol_per_L_of_etchant": {"ωB97M-V": 7.0, "PBE0-D3(BJ)": 7.3, "r²SCAN-D4": 7.4, "LC-ωPBE-D3(BJ)": 7.2, "ωB97M-V in C-PCM": 7.0}, "log10_of_the_dilute_rate_constant_from_the_separate_reactants_by_ωB97M-V_L_per_mol_s": "so high that the reactants' meeting would limit it"}, {"celsius": 80, "barrier_by_ωB97M-V_kJ_per_mol": 33.4, "log10_of_the_rate_per_second_with_1_mol_per_L_of_etchant": {"ωB97M-V": 7.9, "PBE0-D3(BJ)": 8.2, "r²SCAN-D4": 8.3, "LC-ωPBE-D3(BJ)": 8.1, "ωB97M-V in C-PCM": 7.9}}], "net_reaction": {"about": "That bond's reaction with the neutral reagent, between separate molecules in the continuum with no explicit water, each at 1 mol/L but for water, which is pure. Against eight measured equilibria, ωB97M-V's net reactions are 28 kJ/mol (109%) too favourable for the four in which HF replaces a borate's OH, and 6 (47%) off on average for the rest.", "smiles": "O + [OH][Ge]([OH])([OH])[O][Ge]([OH])([OH])[OH] >> [OH][Ge]([OH])([OH])[OH] + [OH][Ge]([OH])([OH])[OH]", "free_energy_at_25_C_kJ_per_mol": {"ωB97M-V": -7.4, "PBE0-D3(BJ)": -7.2, "r²SCAN-D4": -7.9, "LC-ωPBE-D3(BJ)": -6.9, "CCSD(T)": -6.5, "ωB97M-V in C-PCM": -3.5}, "energy_without_thermal_terms_by_ωB97M-V_kJ_per_mol": 12.1}, "starts_in_the_search": 10828, "series": ["Ge–OGe(OH)₃, with OH or F on the centre, in which what changes is the number of F groups on the centre", "Ge(OH)₃ bound to a bridge or a halogen, in which what changes is the group that leaves", "M(OH)₃–OM(OH)₃, in which what changes is the element M", "Ge(OH)₃–OGe(OH)₃ with each etchant"], "structures_ang": {"the separate cluster": ["O -1.713 0.677 0.645", "Ge -0.489 -0.357 1.429", "O 0.066 0.239 2.997", "O -1.063 -1.975 1.843", "O 0.837 -0.387 0.258", "Ge 0.955 0.186 -1.424", "O 2.352 1.255 -1.607", "O -0.570 0.955 -1.904", "O 1.410 -1.136 -2.508", "H -2.595 0.633 1.051", "H 0.411 1.146 2.950", "H -1.401 -2.460 1.071", "H 2.268 2.072 -1.087", "H -1.192 0.974 -1.143", "H 0.725 -1.821 -2.571"], "the reactants' complex": ["O 2.051 0.156 -1.716", "Ge 0.857 -1.025 -1.162", "O 0.990 -2.494 -2.146", "O 1.186 -1.631 0.478", "O -0.787 -0.374 -1.283", "Ge -1.670 0.673 -0.097", "O -0.593 1.718 0.748", "O -2.676 -0.420 0.891", "O -2.935 1.505 -1.060", "O -1.151 -2.586 1.639", "O 1.238 0.453 2.140", "O 1.387 2.571 -0.749", "H 1.828 1.078 -1.395", "H 0.814 -2.331 -3.087", "H -0.284 -2.323 1.249", "H 0.531 0.973 1.636", "H -2.152 -1.199 1.206", "H -2.600 2.326 -1.453", "H -0.992 -2.628 2.595", "H 1.292 -0.871 1.125", "H 2.047 0.982 2.065", "H 0.590 2.292 -0.191", "H 1.029 3.157 -1.432"], "saddle 1": ["O -1.064 0.440 -2.413", "Ge -0.981 -0.985 -1.353", "O 0.590 -1.736 -1.210", "O -2.239 -2.023 -2.082", "O -1.504 -0.528 0.299", "Ge -0.425 0.052 1.627", "O 0.919 1.131 1.074", "O -0.531 -0.646 3.283", "O -1.503 1.439 2.176", "O 0.776 -1.610 1.204", "O 2.597 0.057 -0.891", "O -0.052 2.605 -1.058", "H -0.705 1.244 -1.956", "H 1.696 -1.491 1.488", "H -2.196 -2.934 -1.750", "H 1.581 0.684 0.493", "H -0.052 -1.488 3.313", "H -1.679 2.040 1.437", "H 0.768 -1.750 0.057", "H 2.597 0.735 -1.583", "H 1.891 -0.589 -1.162", "H 0.284 2.169 -0.237", "H -0.769 3.184 -0.757"], "intermediate 1": ["O 0.490 0.360 -2.805", "Ge -0.036 -0.968 -1.757", "O 1.276 -2.162 -1.565", "O -1.364 -1.697 -2.704", "O -0.597 -0.429 -0.182", "Ge 0.389 -0.359 1.464", "O 1.343 -0.200 3.070", "O 1.380 1.006 0.767", "O -1.186 -0.112 2.333", "O 0.982 -2.063 1.142", "O 0.442 2.597 -1.238", "O -2.172 1.788 -0.521", "H 0.514 1.218 -2.301", "H 1.640 -2.308 1.812", "H -1.651 -2.549 -2.339", "H 0.892 -0.668 3.789", "H 1.989 1.349 1.440", "H -1.918 -0.188 1.702", "H 1.369 -2.314 -0.592", "H -0.518 2.543 -1.041", "H 0.844 2.102 -0.482", "H -1.668 0.952 -0.348", "H -2.439 2.101 0.356"], "saddle 2": ["O -0.015 -3.349 -1.481", "Ge 0.122 -1.594 -1.137", "O 1.685 -0.974 -1.819", "O -1.227 -0.979 -2.124", "O 0.154 -1.134 0.519", "Ge 0.985 1.123 1.303", "O -0.733 1.584 1.070", "O 1.340 -0.058 2.598", "O 2.003 1.179 -0.148", "O 1.657 2.638 2.025", "O -2.180 -0.700 1.602", "O -1.435 1.705 -1.603", "H 0.635 -3.868 -0.981", "H 1.669 -0.868 -2.784", "H -1.332 -0.003 -1.983", "H -1.350 0.840 1.285", "H 1.041 -0.915 2.233", "H 1.912 0.417 -0.766", "H 1.172 2.898 2.823", "H -2.874 -0.847 0.942", "H -1.329 -1.018 1.164", "H -0.745 2.189 -2.082", "H -1.155 1.738 -0.656"], "the products' complex": ["O -1.373 -1.831 1.669", "Ge -1.299 -1.694 -0.110", "O -2.437 -3.005 -0.566", "O 0.373 -2.188 -0.630", "O -1.609 -0.144 -0.788", "Ge 1.598 1.275 -0.960", "O 1.964 -0.098 0.124", "O 1.125 2.679 0.014", "O 3.073 1.854 -1.764", "O 0.382 0.816 -2.156", "O 0.348 0.194 2.471", "O -1.307 1.825 0.928", "H -0.761 -1.164 2.070", "H -2.631 -2.998 -1.517", "H 0.629 -3.053 -0.270", "H 1.485 -0.916 -0.173", "H 0.222 2.521 0.389", "H 3.532 1.146 -2.244", "H -0.423 0.413 -1.674", "H -0.264 0.871 2.106", "H 1.012 0.090 1.755", "H -1.510 1.082 0.271", "H -2.127 2.322 1.057"]}, "run_times": ["search by a learned potential (OrbMol-v2) plus a model of solvation, 3 runs (8 to 23 atoms): 130 to 1,418 s each on 16 vCPUs (AMD EPYC).", "convergence of saddles, with the descents to their ends, by B3LYP-D4 in C-PCM water, in PySCF, 2 runs (23 atoms): 548 to 765 s each on 8 vCPUs (AMD EPYC).", "relaxation of the lowest candidates by B3LYP-D4 in C-PCM water, in PySCF, 4 runs (15 to 23 atoms): 337 to 476 s each on 8 vCPUs (AMD EPYC, Intel Xeon).", "vibrations by B3LYP-D4 in C-PCM water, in PySCF, 6 runs (15 to 23 atoms): 256 to 1,214 s each on 16 vCPUs (AMD EPYC, Intel Xeon).", "relaxation of the lowest candidates by B3LYP-D4 in C-PCM water, in PySCF, 3 runs (3 to 9 atoms): 17 to 86 s each on 4 vCPUs (AMD EPYC, Intel Xeon).", "vibrations by B3LYP-D4 in C-PCM water, in PySCF, 3 runs (3 to 9 atoms): 7 to 126 s each on 4 vCPUs (AMD EPYC).", "search by a learned potential (OrbMol-v2) plus a model of solvation, 2 runs (3 to 9 atoms): 10 to 198 s each on 4 vCPUs (AMD EPYC, Intel Xeon).", "def2-TZVPD single points in PySCF, in four functionals in SMD water, and in ωB97M-V also in C-PCM and a vacuum, 5 runs (23 atoms): 460 to 584 s each on 8 vCPUs (AMD EPYC, Intel Xeon).", "def2-TZVPD single points in PySCF, in four functionals in SMD water, and in ωB97M-V also in C-PCM and a vacuum, 4 runs (3 to 15 atoms): 18 to 336 s each on 4 vCPUs (AMD EPYC, Intel Xeon)."]}